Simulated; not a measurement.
{"formula": "Cs2NaGdCl6", "space_group": "Fm-3m", "property": "relaxed structure and formation energy", "method": {"name": "r²SCAN+rVV10", "program": "dft"}, "notes": ["A learned potential took the relaxation's first steps, and DFT finished it. No distortion of lower symmetry was looked for, except any that an order of spins or orbitals brings, so the crystal may be unstable against one.", "The hull is built from a list of measured and predicted phases of these elements, in the same method. Most of those were relaxed by a learned potential and then loosely by DFT, which in a few left the potential's cell as it was.", "The formation energy is relative to bcc Cs, bcc Na, ferromagnetic hcp Gd and Cl₂ molecules.", "Our list of phases has no other structure of this formula, so none was compared.", "The relaxed crystal is itself among the listed phases, one from the Materials Project.", "The gap of a halide in r²SCAN+rVV10 is typically 25 to 35% too narrow, by our tests.", "r²SCAN+rVV10 can choose the wrong magnetic order, or give one to a crystal that really has none."], "caution": "Some of these results are doubtful; see the notes after them.", "structure": {"cell": {"a": 10.692}, "sites": [["Cs", "8c", 0.25, 0.25, 0.25], ["Na", "4a", 0, 0, 0], ["Gd", "4b", 0.5, 0.5, 0.5], ["Cl", "24e", 0.2525, 0, 0]], "relaxed_in": "r²SCAN+rVV10", "before_relaxation": {"source": "a calculated one from the Materials Project", "space_group": "Fm-3m", "cell": {"a": 10.97}, "sites": [["Cs", "8c", 0.25, 0.25, 0.25], ["Na", "4a", 0, 0, 0], ["Gd", "4b", 0.5, 0.5, 0.5], ["Cl", "24e", 0.2562, 0, 0]]}}, "values": {"formation_energy_eV_per_atom": -2.518, "energy_above_hull_meV_per_atom": 0, "cohesive_energy_eV_per_atom": 4.0, "band_gap_eV": 4.43, "gap_is_direct": true, "least_direct_gap_eV": 4.43, "density_g_per_cm3": 3.58, "volume_Å3_per_atom": 30.56, "magnetic_order": "ferromagnetic", "kind_of_order_is_decided_in_this_method": false, "net_moment_μB_per_formula_unit": 7.0, "dimensions_of_bonding": 3, "is_polar": false, "nearest_neighbours_Å": {"Gd–Cl": 2.65, "Na–Cl": 2.7, "Cs–Cl": 3.78}, "neighbours": {"Cs": "12 Cl at 3.78 Å [CsCl₁₂ cuboctahedron]", "Na": "6 Cl at 2.70 Å [NaCl₆ octahedron]", "Gd": "6 Cl at 2.65 Å [GdCl₆ octahedron]", "Cl": "1 Gd at 2.65 Å, 1 Na at 2.70 Å and 4 Cs at 3.78 Å"}, "lowest_mixture_of_other_formulas": [{"formula": "Cs2GdCl5", "space_group": "Pnma", "share_of_atoms": 0.8, "formation_energy_eV_per_atom": -2.577, "structure_is_from": "the Materials Project"}, {"formula": "NaCl", "space_group": "Fm-3m", "share_of_atoms": 0.2, "formation_energy_eV_per_atom": -2.147, "structure_is_from": "the Materials Project"}], "energy_above_that_mixture_meV_per_atom": -28}, "measured": ["Measured: density 3.52 g/cm³.", "Measured: formation enthalpy -2380 kJ/mol (ideal cryolite (elpasolite), cubic, single crystal, 298 K, solution calorimetry with thermochemical cycle)."], "notes_on_the_results": {"notes": ["Through its 6 Cl, Na shares corners with 6 Gd. Through its 6 Cl, Gd shares corners with 6 Na. That count leaves out Cs.", "The magnetic order is undecided, since the lowest states are too close to rank with confidence. The spins lie 7.6 Å or more apart and hardly couple, so they would be paramagnetic at all but the lowest temperatures.", "The band gap is direct, at Γ. Both edges of the gap belong to the minority spin."], "on_the_method": {"known_error": "On compounds with a large volume per atom in our tests, it missed measured formation enthalpies by 0.06 eV per atom and volumes by 1.7% on average. Its competing phases and elements may have used any of our builds. Put on one zero, their energies agreed within 0.13 meV per atom in nine of ten, but about one magnetic run in fifty ended in another state."}}, "run_times": {"relaxation_and_ground_state": ["r²SCAN+rVV10 single point, 7 runs (spin-polarised): from 10 s (10 atoms, 3×3×3 k-mesh) to 25 s (20 atoms, 16 k-points, light settings) on 4 vCPUs, summing to 1.9 min.", "r²SCAN+rVV10 single point (20 atoms, 64 k-points, spin-polarised): 11 s on 16 vCPUs (AMD EPYC).", "r²SCAN+rVV10 relaxation (10 atoms, 3×3×3 k-mesh, spin-polarised, 5 steps): 26 s on 4 vCPUs (Intel Xeon).", "r²SCAN+rVV10 single point with band energies (10 atoms, 128 k-points, bands at 20 k-points, spin-polarised): 17 s on 16 vCPUs (Intel Xeon).", "r²SCAN+rVV10 single point with band energies (10 atoms, 128 k-points, bands at 2 k-points, spin-polarised): 18 s on 4 vCPUs (Intel Xeon).", "Together these used 18 vCPU-minutes."]}}